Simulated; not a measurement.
{"formula": "C13H10BrNO2", "space_group": "P-1", "property": "refractive index and optical absorption", "method": {"name": "r²SCAN+rVV10 by independent particles, moved to HSE06's gap, without excitons, local fields, phonons or spin–orbit coupling", "program": "dft", "known_error": "In our tests on three crystals of molecules or rare-gas atoms the refractive index was 6 to 9% too high, partly because their relaxed cells are denser than the measured ones."}, "notes": ["Local fields, which are strong in a molecule or a molecular ion, would lower the index most along its bonds, and can halve the birefringence, though they hardly changed a carbonate's.", "The onsets rest on HSE06's gap, which is too narrow in such crystals, and leave out excitons, which lower a real edge and so take back much of that error, or reverse it. In our two tests, that gap lay 0.3 and 0.4 eV above the measured edge of absorption.", "Coordinates of k are in the reciprocal axes of the conventional cell.", "The remaining notes are on the crystal's structure and ground state.", "In a crystal of molecules, the gap in r²SCAN+rVV10 was typically 35 to 45% narrower than by G₀W₀ in our tests."], "structure": {"cell": {"a": 3.767, "b": 11.147, "c": 13.233, "alpha": 90.78, "beta": 90.58, "gamma": 98.86}, "sites": [["C", "2i", 0.0168, 0.0137, 0.2119], ["C", "2i", 0.0422, 0.4724, 0.7901], ["C", "2i", 0.0587, 0.9212, 0.28], ["C", "2i", 0.0788, 0.2017, 0.7465], ["C", "2i", 0.1126, 0.4183, 0.698], ["C", "2i", 0.1064, 0.5977, 0.7992], ["C", "2i", 0.1586, 0.0111, 0.8795], ["C", "2i", 0.2377, 0.4921, 0.6172], ["C", "2i", 0.2392, 0.6724, 0.721], ["C", "2i", 0.246, 0.9544, 0.3755], ["C", "2i", 0.2603, 0.2245, 0.8399], ["C", "2i", 0.299, 0.1312, 0.9044], ["C", "2i", 0.3006, 0.6174, 0.6291], ["H", "2i", 0.0493, 0.7366, 0.3888], ["H", "2i", 0.0676, 0.5817, 0.1472], ["H", "2i", 0.127, 0.1061, 0.2329], ["H", "2i", 0.1874, 0.9384, 0.9307], ["H", "2i", 0.2844, 0.4497, 0.5454], ["H", "2i", 0.2924, 0.77, 0.7303], ["H", "2i", 0.3782, 0.3164, 0.8603], ["H", "2i", 0.4436, 0.1527, 0.9752], ["H", "2i", 0.504, 0.0849, 0.4549], ["H", "2i", 0.4026, 0.6741, 0.5666], ["O", "2i", 0.2826, 0.8798, 0.443], ["O", "2i", 0.3763, 0.0704, 0.3873], ["N", "2i", 0.043, 0.293, 0.6809], ["Br", "2i", 0.0085, 0.3309, 0.0763]], "relaxed_in": "r²SCAN+rVV10", "starting_structure": "a measured one from the Crystallography Open Database"}, "values": {"refractive_index_at_long_wavelengths": 1.88, "electronic_permittivity": 3.52, "refractive_index_at_589_nm": 1.97, "refractive_index_at_589_nm_by_polarisation": {"at 8° from a": 1.63, "nearly perpendicular to the ab plane": 2.04, "nearly perpendicular to the ac plane": 2.19}, "birefringence_at_long_wavelengths": 0.444, "birefringence_at_589_nm": 0.561, "abbe_number": 11, "onset_of_direct_absorption_at_1_per_μm_eV": 3.01, "onset_above_band_gap_eV": 0.06, "onset_of_direct_absorption_at_10_per_μm_eV": 3.25, "direct_absorption_at_589_nm_per_μm": 0, "efficiency_of_an_ideal_solar_cell_0.5_μm_thick_by_direct_absorption_percent": 4.2}, "ground_state": {"method": "r²SCAN+rVV10", "program": "dft", "energy_above_hull_meV_per_atom": 234, "magnetic_order": "none"}, "notes_on_the_results": {"notes": ["Every transition is moved up by 0.67 eV, which makes the least direct gap 3.01 eV, as in HSE06. The band gap in HSE06 is 2.95 eV, and without phonons nothing is absorbed between the two.", "The transition across r²SCAN+rVV10's least direct gap, at the zone-boundary point k = (0, 0.5, 0), is forbidden or nearly so: its Kane energy 2|p|²/m is under 0.01 eV. The first transition at that point whose mean Kane energy is 1 eV or more lies 1.02 eV higher.", "Some polarisation reaches 1 per μm at 3.01 eV, and at 4.19 eV all of them do, a spread of 1.17 eV. The first polarisation lies at 36° from b and the last at 42° from a, 27° apart. In between, the strongest absorption falls back to 0.13 per μm, at 3.94 eV.", "Up to 10 eV, the mean ε₂, smoothed by 0.1 eV, has 7 peaks, of which the lowest in energy and the most prominent are 2.0 at 3.6 eV, 2.7 at 4.5 eV, 3.9 at 5.6 eV and 3.9 at 6.1 eV.", "Sunlight (AM1.5G) offers 2.1 mA/cm² above the band gap of 2.95 eV, of which a film 500 nm thick on a mirror, with no reflection at its front, absorbs 1.7 by direct transitions. With only the radiative loss of a perfect absorber with that gap, a film's efficiency would be 4.2%."]}, "run_times": {"this_property": ["HSE06 single point with band energies (54 atoms, 20 k-points, bands at 5 k-points): 47 s on 32 vCPUs (Intel Xeon).", "r²SCAN+rVV10 single point with independent-particle optics (54 atoms, 32 k-points, 218 bands, k·p interpolation between the k-points): 1.7 min on 16 vCPUs (Intel Xeon).", "r²SCAN+rVV10 single point with independent-particle optics (54 atoms, 32 k-points, 1 k-point for the optics, 71 empty bands): 47 s on 16 vCPUs (Intel Xeon).", "Together these used 64 vCPU-minutes."]}}